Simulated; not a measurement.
{"formula": "Sc3Co2Si3", "space_group": "Cmcm", "property": "barrier to an atom's migration", "of": {"atom": "Sc", "mechanism": "interstitial", "path": "the easiest that leads in all three directions"}, "method": {"name": "r²SCAN in a supercell, on paths from nudged elastic bands in the learned potential PET-OMat", "program": "The DFT code, with UPET 0.3.1 and ASE 3.30 for the paths", "known_error": ""}, "notes": ["The barrier is the least energy, above the lowest form of one isolated interstitial, at which the hops that were found join into one network in three directions. The energy to make the interstitial, its binding to other defects, and zero-point motion are left out.", "The supercell has 96 atoms and repeats every 9.8 Å, with the crystal's lattice held. The interstitial is neutral, since the crystal is a metal.", "The potential's own figures, the hops' lengths and the size corrections come from structures that the learned potential PET-OMat relaxed and DFT didn't. The potential was trained on PBE.", "Each energy has its own size correction, for the strain between the defect and its periodic copies, which the potential finds in a cell of 192 atoms.", "PET-OMat takes no spins as input, and learned mostly from parallel ones.", "The search follows a limited number of forms and hops, and can miss a lower path.", "Fixed settings of the search for hops, unless a run says otherwise: BFGS relaxes the defect's forms to 0.015 eV/Å or for 150 steps, whichever comes first. Each hop is first relaxed halfway along, in up to 5 of the roomiest ways past the atoms in between. Only hops that may bear on a barrier, and a few more, get a band, by one of those ways. Another way gets one only if its middle lies below that band's top, so a lower way can be missed. A band starts with 5 to 9 images between its ends, and has springs of 1 eV/Å² and the improved tangent. FIRE moves it to 0.3 eV/Å or for 25 steps, and then, with its top image climbing and looser limits for the others, to 0.04 eV/Å or for 80 steps. A band that passes a resting place is split there. A top image that hasn't settled is then moved on its own, by BFGS. A hop is given up if its ends relax to other places, if over 0.12 eV/Å is left on its top image, or if an atom jumps over 2.2 Å between images. In a larger cell BFGS relaxes each form and saddle to 0.01 eV/Å or for 110 steps, with a saddle kept from moving along its unstable mode, or along its band if none is found. It counts as lost there if its fastest atom's distance to one of its 4 nearest neighbours changes by over 0.3 Å. Any band still running 120 minutes into the search is stopped, and so is any relaxation at 180 minutes.", "Fixed settings of the denser bands in PET-OMat: up to 12 hops that still have no saddle, and may decide the easiest path or the barrier that was asked for, get such bands from two starts, and keep the lower. Those have 7 to 35 images between their ends, whatever number the run has set, and springs of 5 eV/Å². FIRE moves them whole for up to 250 steps, and only then do their top images climb, by BFGS. They are given up 220 minutes into the search, and in this potential the search's other two limits on time are 180 minutes longer than usual.", "Fixed settings of DFT's correction of a hop: it takes up to 10 quasi-Newton steps, which start from the potential's force constants and move no atom over 0.2 Å. They end once the next is predicted to change the energy by under 0.02 eV, or 0.06 after the last that is allowed, and that change is added. A saddle whose first forces reach 0.15 eV/Å (rms) is also tested by a step off it, if any step is left.", "The remaining notes are on the crystal's structure and ground state.", "r²SCAN puts the magnetic metals Cr, Fe and Co too low in energy beside many of their compounds, so one that has been made can seem unstable, most of all where that element is among its competing phases.", "r²SCAN can give a metal moments that are too large, or that the real one lacks, and can choose the wrong order."], "caution": "Some of these results are doubtful; see the notes after them.", "values": {"barrier_in_all_three_directions_eV": 2.92, "hops_calculated_in_DFT": [{"between": "two like interstitial sites", "atoms_move_by_Å": [4.29, 2.34], "saddle_above_the_lowest_form_eV": 2.79}, {"between": "two like interstitial sites", "atoms_move_by_Å": [4.65, 2.34], "saddle_above_the_lowest_form_eV": 2.92}], "neighbours_of_the_atom_that_moves_farthest": {"at_the_limiting_saddle": "2 Si at 2.40 Å, 2 Sc at 2.46 Å and 2 Co at 2.58 Å", "nearest_other_atom_there": "Si at 3.19 Å", "nearest_Si_there_had_they_not_moved": "1.50 to 1.54 Å", "nearest_Si_when_it_is_on_its_lattice_site": "7 at 2.78 to 3.12 Å"}, "size_correction_in_the_barrier_eV": -0.25, "by_the_learned_potential_alone": {"barrier_in_all_three_directions_eV": 2.62, "energies_along_the_limiting_hop_without_size_correction_eV": [0.0, 1.41, 2.59, 1.83, 1.4, 2.0, 2.86, 1.98, 1.41, 1.66, 1.96, 0.84, 0.0], "limiting_hop_bows_by_Å": 2.3}}, "structure": {"cell": {"a": 3.945, "b": 9.818, "c": 12.856}, "sites": [["Sc", "4c", 0, 0.14, 0.25], ["Sc", "8f", 0, 0.4189, 0.1121], ["Co", "8f", 0, 0.2874, 0.5843], ["Si", "4c", 0, 0.8347, 0.25], ["Si", "8f", 0, 0.1153, 0.0404]], "relaxed_in": "r²SCAN", "starting_structure": "a calculated one from the Materials Project"}, "ground_state": {"method": "r²SCAN", "program": "dft", "energy_above_hull_meV_per_atom": 5, "magnetic_order": "antiferromagnetic", "kind_of_order_is_decided_in_this_method": false}, "notes_on_the_results": {"notes": ["As the potential relaxes it, without DFT, the interstitial is at (0.50, 0.07, 0.25), with 2 Co at 2.55 Å, 4 Sc at 2.64 Å and 3 Si at 2.65 to 2.96 Å.", "As the potential relaxes it, the path of the 2.92 eV hop bows 2.3 Å, so there may be other ways between its ends, which weren't followed.", "In the potential, and before any correction for the cell's size, the limiting hop has a resting place on the way, 1.47 eV below the saddle.", "The supercell's net moment is 0.8 μB with the interstitial at rest, and 0.3 at the saddle. Each was started from one pattern of spins, and other states of the spins or orbitals, which weren't searched, could shift the barrier.", "On the potential's interstitial and saddle, r²SCAN found forces of 0.12 eV/Å (rms). Relaxing them in r²SCAN moved atoms by up to 0.09 Å. That took 1 step for the interstitial and 3 steps for the saddle.", "Of 6 candidate hops, the potential has a finished band for each. With no correction for the cell's size, it has the limiting hop's top at 2.86 eV. The lowest hops that this calculation left to the potential are one in which 2 atoms move together, by 2.08 and 2.07 Å, with its top at 0.17 eV; one of 5.29 Å along ⟨110⟩, at 2.65 eV by a path that bows 3.2 Å; one in which 2 atoms move together, by 4.59 and 4.30 Å, at 2.65 eV by a path that bows 2.1 Å.", "The easiest path, which crosses the crystal along a, takes 0.20 eV, by a calculation that rests partly on structures which only the potential relaxed.", "In the supercell the potential has 0.17 eV for the saddle that limits its own easiest path, and on the same structures, with no atom moved, a second potential, MACE-MPA-0, has 0.04 eV.", "The remaining notes are on the crystal's structure and ground state.", "The magnetic order is undecided, since the lowest states are too close to rank with confidence."]}, "run_times": {"this_property": ["The learned potential PET-OMat, relaxations and nudged elastic bands for an interstitial's hops, then single points of the smaller cell in MACE-MPA-0 (97 atoms, at least 6 paths, minima and saddles relaxed again with 193 atoms): 71 min on 16 vCPUs (AMD EPYC).", "The learned potential PET-OMat, finite-difference Hessian to precondition DFT's steps, 3 runs (97 atoms): 53 to 57 s each on 4 vCPUs (Intel Xeon), summing to 2.8 min.", "r²SCAN single point, 10 runs (97 atoms, 54 k-points, spin-polarised): 3.9 to 13 min each on 16 vCPUs, summing to 1.7 h.", "Together these used 47 vCPU-hours."]}}